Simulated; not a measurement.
{"formula": "RhSn2", "space_group": "I4/mcm", "property": "relaxed structure and ground state", "method": {"name": "B3LYP", "program": "dft", "in_general": "The crystal is relaxed with density functional theory in a plane-wave PAW code, using B3LYP, a hybrid functional that was fitted to molecules, with a fifth of exact exchange, with spin. DFT starts from a learned potential's guess (PET-MAD or PET-OMat) where that lies near the starting structure, and from the starting structure too where the guess goes far. A few collinear magnetic orders are tried wherever a moment survives, and the relaxation keeps the starting symmetry unless such an order lowers it. All this is at 0 K, for perfectly ordered crystals, without zero-point energy, spin–orbit coupling, a Hubbard U or long-range dispersion forces. Here r²SCAN relaxes each crystal first and searches its magnetic orders. B3LYP then relaxes it again on a coarser k-mesh, and its energy is corrected to the usual mesh by the change that r²SCAN shows between the two. In HSE06, where we tested it, that leaves an error of about 2 meV per atom in an insulator, and up to 20 in a metal. Where both functionals give a crystal no moments and a gap of over 0.15 eV, and r²SCAN shows that the coarser mesh displaces its structure, that is corrected in the same way."}, "notes": ["B3LYP began from r²SCAN's result, and ran on a coarser k-mesh. Its energy is corrected to the usual mesh by the change that r²SCAN shows between the two, which in a metal leaves it uncertain by 5 to 20 meV per atom."], "structure": {"cell": {"a": 6.561, "c": 5.744}, "sites": [["Rh", "4a", 0, 0, 0.25], ["Sn", "8h", 0.1633, 0.6633, 0]], "relaxed_in": "B3LYP", "starting_structure": "a measured one from the Crystallography Open Database", "before_relaxation": {"space_group": "I4/mcm", "cell": {"a": 6.41, "c": 5.656}, "sites": [["Rh", "4a", 0, 0, 0.25], ["Sn", "8h", 0.1605, 0.6605, 0]]}}, "values": {"volume_Å3_per_atom": 20.61, "density_g_per_cm3": 9.14, "formation_energy_eV_per_atom": -0.289, "band_gap_eV": 0.0, "magnetic_order": "none"}, "measured": ["Measured at an unlisted temperature: a = 6.410 Å and c = 5.656 Å (Havinga et al., Journal of the Less-Common Metals 27, 169, 1972; COD 1523795). The relaxed volume is 6.4% larger. In the measured cell, the relaxed fractional coordinates put every atom within 0.03 Å of its measured place."], "notes_on_the_results": {"notes": ["Relaxed RhSn₂: space group I4/mcm, 6 atoms in the primitive cell, 20.61 Å³ per atom, 9.14 g/cm³", "Neighbours: Rh has 8 Sn at 2.84 Å and 2 Rh at 2.87 Å. Sn has 4 Rh at 2.84 Å and 11 Sn at 3.03 to 3.58 Å.", "Formation energy: −0.289 eV per atom, from fcc Rh (space group Fm-3m) and grey Sn (space group Fd-3m).", "Magnetism: no moments. No lower state with moments came from a search in r²SCAN, or from a start with high spins in B3LYP.", "r²SCAN had relaxed the crystal to 19.70 Å³ per atom.", "Band gap (B3LYP): none, so it is a metal."]}, "run_times": {"this_calculation": ["r²SCAN single point, 7 runs (6 atoms): from 5 s to 13 s (both of those: 9×9×9 k-mesh) on 4 vCPUs, summing to 59 s.", "r²SCAN relaxation, 2 runs (6 atoms, 4 steps): 10 s (9×9×9 k-mesh) and 12 s (7×7×7 k-mesh) on 4 vCPUs.", "B3LYP single point, 3 runs (6 atoms, 5×5×5 k-mesh): from 42 s to 62 s (spin-polarised) on 16 vCPUs, summing to 2.8 min.", "B3LYP relaxation (6 atoms, 5×5×5 k-mesh, 5 steps): 94 s on 16 vCPUs (AMD EPYC).", "Together these used 74 vCPU-minutes."]}}